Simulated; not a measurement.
{"formula": "Na2SeO3", "space_group": "P2_1/c", "property": "infrared spectrum", "method": {"name": "r²SCAN, from the harmonic vibrations at Γ and the Born charges", "program": "dft", "known_error": "In our tests of r²SCAN on 200 measured infrared and Raman lines of 41 crystals, half of the frequencies were within 1.6% and nine in ten within 7%, soft ones worst, but no intensity was compared with a measurement."}, "notes": ["By symmetry, the optical modes are 18Ag + 18Bg, seen in Raman spectra alone; and 17Au + 16Bu, seen in infrared spectra alone.", "Only a few kinds of bond are examined in naming a mode's motion, so it may also stretch others.", "The lines are at their harmonic, transverse frequencies. Stability away from Γ wasn't calculated. Intensities are areas, averaged over directions and for a mole of the formula as it's written. A relative one has the largest as 100, and is null where symmetry forbids the line. Brackets give the direction of the field that is absorbed. Only the main shares of the kinetic energy are given.", "The remaining notes are on the crystal's structure and ground state.", "The gap in r²SCAN is typically 20 to 30% too narrow, by our tests."], "caution": "Some of these results are doubtful; see the notes after them.", "values": {"infrared_active_lines": 33, "strongest_line_cm-1": 702, "its_intensity_km_per_mol": 563, "total_intensity_km_per_mol": 2021, "highest_polar_longitudinal_frequency_cm-1": 811, "lines": [{"frequency_cm-1": 66, "symmetry": "Ag", "relative_intensity": null, "raman_active": true, "kinetic_energy": "Na 60%, Se 21%, O 20%"}, {"frequency_cm-1": 78, "symmetry": "Au (∥ b)", "relative_intensity": 0, "raman_active": false, "kinetic_energy": "Se 55%, O 28%, Na 17%", "motion": "shifts SeO₃ groups"}, {"frequency_cm-1": 87, "symmetry": "Au (∥ b)", "relative_intensity": 0, "raman_active": false, "kinetic_energy": "Se 56%, O 27%, Na 17%", "motion": "shifts SeO₃ groups"}, {"frequency_cm-1": 95, "symmetry": "Ag", "relative_intensity": null, "raman_active": true, "kinetic_energy": "Se 58%, O 26%, Na 16%", "motion": "shifts SeO₃ groups"}, {"frequency_cm-1": 98, "symmetry": "Bg", "relative_intensity": null, "raman_active": true, "kinetic_energy": "Se 58%, O 29%", "motion": "shifts SeO₃ groups"}, {"frequency_cm-1": 98, "symmetry": "Ag", "relative_intensity": null, "raman_active": true, "kinetic_energy": "Se 63%, O 27%", "motion": "shifts SeO₃ groups"}, {"frequency_cm-1": 108, "symmetry": "Bg", "relative_intensity": null, "raman_active": true, "kinetic_energy": "Se 64%, O 25%", "motion": "shifts SeO₃ groups"}, {"frequency_cm-1": 109, "symmetry": "Bu (⊥ b)", "relative_intensity": 0, "raman_active": false, "kinetic_energy": "Se 45%, Na 38%, O 17%"}, {"frequency_cm-1": 126, "symmetry": "Bg", "relative_intensity": null, "raman_active": true, "kinetic_energy": "Se 68%, O 24%", "motion": "shifts SeO₃ groups"}, {"frequency_cm-1": 126, "symmetry": "Bu (⊥ b)", "relative_intensity": 7, "raman_active": false, "kinetic_energy": "Na 62%, Se 25%"}, {"frequency_cm-1": 128, "symmetry": "Ag", "relative_intensity": null, "raman_active": true, "kinetic_energy": "Se 41%, Na 36%, O 23%"}, {"frequency_cm-1": 134, "symmetry": "Au (∥ b)", "relative_intensity": 8, "raman_active": false, "kinetic_energy": "Na 70%, Se 16%"}, {"frequency_cm-1": 146, "symmetry": "Bg", "relative_intensity": null, "raman_active": true, "kinetic_energy": "Na 57%, O 43%"}, {"frequency_cm-1": 147, "symmetry": "Ag", "relative_intensity": null, "raman_active": true, "kinetic_energy": "Na 71%, O 27%"}, {"frequency_cm-1": 147, "symmetry": "Bu (⊥ b)", "relative_intensity": 2, "raman_active": false, "kinetic_energy": "Na 66%, O 22%"}, {"frequency_cm-1": 150, "symmetry": "Ag", "relative_intensity": null, "raman_active": true, "kinetic_energy": "Na 75%, O 18%"}, {"frequency_cm-1": 162, "symmetry": "Bg", "relative_intensity": null, "raman_active": true, "kinetic_energy": "Na 77%, O 19%"}, {"frequency_cm-1": 164, "symmetry": "Bu (⊥ b)", "relative_intensity": 9, "raman_active": false, "kinetic_energy": "Na 59%, O 37%"}, {"frequency_cm-1": 165, "symmetry": "Au (∥ b)", "relative_intensity": 2, "raman_active": false, "kinetic_energy": "Na 79%, O 18%"}, {"frequency_cm-1": 168, "symmetry": "Bg", "relative_intensity": null, "raman_active": true, "kinetic_energy": "Na 96%"}, {"frequency_cm-1": 171, "symmetry": "Ag", "relative_intensity": null, "raman_active": true, "kinetic_energy": "O 49%, Na 48%"}, {"frequency_cm-1": 173, "symmetry": "Au (∥ b)", "relative_intensity": 0, "raman_active": false, "kinetic_energy": "Na 69%, O 28%"}, {"frequency_cm-1": 174, "symmetry": "Bg", "relative_intensity": null, "raman_active": true, "kinetic_energy": "Na 83%"}, {"frequency_cm-1": 176, "symmetry": "Bu (⊥ b)", "relative_intensity": 3, "raman_active": false, "kinetic_energy": "Na 56%, O 24%, Se 20%"}, {"frequency_cm-1": 183, "symmetry": "Au (∥ b)", "relative_intensity": 2, "raman_active": false, "kinetic_energy": "Na 49%, O 44%"}, {"frequency_cm-1": 189, "symmetry": "Au (∥ b)", "relative_intensity": 5, "raman_active": false, "kinetic_energy": "Na 55%, O 42%"}, {"frequency_cm-1": 194, "symmetry": "Bu (⊥ b)", "relative_intensity": 1, "raman_active": false, "kinetic_energy": "O 61%, Na 38%", "motion": "turns SeO₃ groups"}, {"frequency_cm-1": 199, "symmetry": "Ag", "relative_intensity": null, "raman_active": true, "kinetic_energy": "Na 63%, O 32%"}, {"frequency_cm-1": 200, "symmetry": "Bu (⊥ b)", "relative_intensity": 5, "raman_active": false, "kinetic_energy": "Na 61%, O 35%"}, {"frequency_cm-1": 207, "symmetry": "Bg", "relative_intensity": null, "raman_active": true, "kinetic_energy": "Na 73%, O 19%"}, {"frequency_cm-1": 209, "symmetry": "Ag", "relative_intensity": null, "raman_active": true, "kinetic_energy": "O 52%, Na 48%"}, {"frequency_cm-1": 210, "symmetry": "Bg", "relative_intensity": null, "raman_active": true, "kinetic_energy": "O 70%, Na 28%", "motion": "turns SeO₃ groups"}, {"frequency_cm-1": 216, "symmetry": "Au (∥ b)", "relative_intensity": 2, "raman_active": false, "kinetic_energy": "Na 49%, O 44%"}, {"frequency_cm-1": 221, "symmetry": "Bu (⊥ b)", "relative_intensity": 5, "raman_active": false, "kinetic_energy": "Na 51%, O 46%"}, {"frequency_cm-1": 228, "symmetry": "Ag", "relative_intensity": null, "raman_active": true, "kinetic_energy": "Na 63%, O 31%"}, {"frequency_cm-1": 230, "symmetry": "Au (∥ b)", "relative_intensity": 0, "raman_active": false, "kinetic_energy": "O 77%, Na 18%", "motion": "turns SeO₃ groups"}, {"frequency_cm-1": 234, "symmetry": "Bg", "relative_intensity": null, "raman_active": true, "kinetic_energy": "O 78%, Na 19%", "motion": "turns SeO₃ groups"}, {"frequency_cm-1": 251, "symmetry": "Bu (⊥ b)", "relative_intensity": 7, "raman_active": false, "kinetic_energy": "Na 52%, O 45%"}, {"frequency_cm-1": 253, "symmetry": "Ag", "relative_intensity": null, "raman_active": true, "kinetic_energy": "Na 69%, O 24%"}, {"frequency_cm-1": 257, "symmetry": "Au (∥ b)", "relative_intensity": 4, "raman_active": false, "kinetic_energy": "Na 73%, O 18%"}, {"frequency_cm-1": 266, "symmetry": "Au (∥ b)", "relative_intensity": 4, "raman_active": false, "kinetic_energy": "Na 73%, O 23%"}, {"frequency_cm-1": 267, "symmetry": "Bg", "relative_intensity": null, "raman_active": true, "kinetic_energy": "Na 62%, O 34%"}, {"frequency_cm-1": 270, "symmetry": "Bu (⊥ b)", "relative_intensity": 9, "raman_active": false, "kinetic_energy": "Na 60%, O 34%"}, {"frequency_cm-1": 273, "symmetry": "Bg", "relative_intensity": null, "raman_active": true, "kinetic_energy": "Na 64%, O 33%"}, {"frequency_cm-1": 280, "symmetry": "Ag", "relative_intensity": null, "raman_active": true, "kinetic_energy": "O 58%, Na 38%", "motion": "turns SeO₃ groups"}, {"frequency_cm-1": 376, "symmetry": "Bu (⊥ b)", "relative_intensity": 9, "raman_active": false, "kinetic_energy": "O 91%", "motion": "bends SeO₃ groups"}, {"frequency_cm-1": 387, "symmetry": "Ag", "relative_intensity": null, "raman_active": true, "kinetic_energy": "O 91%", "motion": "bends SeO₃ groups"}, {"frequency_cm-1": 391, "symmetry": "Bg", "relative_intensity": null, "raman_active": true, "kinetic_energy": "O 89%", "motion": "bends SeO₃ groups"}, {"frequency_cm-1": 391, "symmetry": "Au (∥ b)", "relative_intensity": 0, "raman_active": false, "kinetic_energy": "O 92%", "motion": "bends SeO₃ groups"}, {"frequency_cm-1": 394, "symmetry": "Au (∥ b)", "relative_intensity": 15, "raman_active": false, "kinetic_energy": "O 88%", "motion": "bends SeO₃ groups"}, {"frequency_cm-1": 404, "symmetry": "Ag", "relative_intensity": null, "raman_active": true, "kinetic_energy": "O 92%", "motion": "bends SeO₃ groups"}, {"frequency_cm-1": 413, "symmetry": "Bu (⊥ b)", "relative_intensity": 2, "raman_active": false, "kinetic_energy": "O 91%", "motion": "bends SeO₃ groups"}, {"frequency_cm-1": 414, "symmetry": "Bg", "relative_intensity": null, "raman_active": true, "kinetic_energy": "O 92%", "motion": "bends SeO₃ groups"}, {"frequency_cm-1": 438, "symmetry": "Bu (⊥ b)", "relative_intensity": 28, "raman_active": false, "kinetic_energy": "O 77%, Se 21%", "motion": "bends SeO₃ groups"}, {"frequency_cm-1": 443, "symmetry": "Au (∥ b)", "relative_intensity": 2, "raman_active": false, "kinetic_energy": "O 78%, Se 21%", "motion": "bends SeO₃ groups"}, {"frequency_cm-1": 455, "symmetry": "Ag", "relative_intensity": null, "raman_active": true, "kinetic_energy": "O 81%, Se 19%", "motion": "bends SeO₃ groups"}, {"frequency_cm-1": 462, "symmetry": "Bg", "relative_intensity": null, "raman_active": true, "kinetic_energy": "O 82%, Se 16%", "motion": "bends SeO₃ groups"}, {"frequency_cm-1": 700, "symmetry": "Ag", "relative_intensity": null, "raman_active": true, "kinetic_energy": "O 80%, Se 20%", "motion": "stretches Se–O antisymmetrically"}, {"frequency_cm-1": 701, "symmetry": "Au (∥ b)", "relative_intensity": 97, "raman_active": false, "kinetic_energy": "O 81%, Se 19%", "motion": "stretches Se–O antisymmetrically"}, {"frequency_cm-1": 702, "symmetry": "Bu (⊥ b)", "relative_intensity": 100, "raman_active": false, "kinetic_energy": "O 82%, Se 18%", "motion": "stretches Se–O antisymmetrically"}, {"frequency_cm-1": 712, "symmetry": "Au (∥ b)", "relative_intensity": 0, "raman_active": false, "kinetic_energy": "O 81%, Se 19%", "motion": "stretches Se–O antisymmetrically"}, {"frequency_cm-1": 715, "symmetry": "Ag", "relative_intensity": null, "raman_active": true, "kinetic_energy": "O 80%, Se 20%", "motion": "stretches Se–O antisymmetrically"}, {"frequency_cm-1": 720, "symmetry": "Bg", "relative_intensity": null, "raman_active": true, "kinetic_energy": "O 79%, Se 20%", "motion": "stretches Se–O antisymmetrically"}, {"frequency_cm-1": 731, "symmetry": "Bg", "relative_intensity": null, "raman_active": true, "kinetic_energy": "O 81%, Se 18%", "motion": "stretches Se–O antisymmetrically"}, {"frequency_cm-1": 771, "symmetry": "Bu (⊥ b)", "relative_intensity": 13, "raman_active": false, "kinetic_energy": "O 81%, Se 18%", "motion": "stretches Se–O antisymmetrically"}, {"frequency_cm-1": 773, "symmetry": "Ag", "relative_intensity": null, "raman_active": true, "kinetic_energy": "O 88%", "motion": "stretches Se–O symmetrically"}, {"frequency_cm-1": 776, "symmetry": "Bu (⊥ b)", "relative_intensity": 16, "raman_active": false, "kinetic_energy": "O 87%", "motion": "stretches Se–O"}, {"frequency_cm-1": 781, "symmetry": "Au (∥ b)", "relative_intensity": 0, "raman_active": false, "kinetic_energy": "O 89%", "motion": "stretches Se–O symmetrically"}, {"frequency_cm-1": 788, "symmetry": "Bg", "relative_intensity": null, "raman_active": true, "kinetic_energy": "O 88%", "motion": "stretches Se–O symmetrically"}]}, "structure": {"cell": {"a": 4.865, "b": 9.942, "c": 6.816, "beta": 91.17}, "sites": [["Na", "4e", 0.2395, 0.087, 0.1497], ["Na", "4e", 0.2576, 0.7468, 0.0884], ["Se", "4e", 0.2761, 0.0836, 0.6872], ["O", "4e", 0.2181, 0.21, 0.8526], ["O", "4e", 0.2531, 0.558, 0.3302], ["O", "4e", 0.3779, 0.5995, 0.837]], "relaxed_in": "r²SCAN", "starting_structure": "a measured one from the Crystallography Open Database"}, "ground_state": {"method": "r²SCAN", "program": "dft", "energy_above_hull_meV_per_atom": 0, "magnetic_order": "none"}, "notes_on_the_results": {"notes": ["The second strongest line, at 701 cm⁻¹, is 97% as strong as the strongest, so a small error could make them change places.", "The Born charges, as means over directions and each element's atoms, are 1.08 for Na, 2.34 for Se and −1.50 for O. A line's dipole needn't follow from the mean Born charges, since their principal values run from 1.48 to 2.88 for Se and from −2.56 to −0.99 for O."]}, "run_times": {"this_property": ["r²SCAN DFPT Γ-point phonons, permittivity and Born charges with their ground state (24 atoms, 36 k-points, further k-points of its own for the field's response): 3.2 min on 4 vCPUs (Intel Xeon 6975P-C)."]}}